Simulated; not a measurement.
{"formula": "HfVFe", "space_group": "Imma", "property": "orbital make-up of the electronic states", "method": {"name": "r²SCAN, with Löwdin's projections of the states", "program": "our DFT code", "known_error": "In our tests on 61 crystals, our DFT code and VASP agreed within 0.05 eV on a centre and 1 point on a share nine times in ten, but another choice of orbitals often changes a share by 10 to 60% of itself, and typically moves a centre by 0.1 eV, or by 0.3 for an early metal's d and 0.7 for a metal's p."}, "notes": ["Our DFT code projects the states on free atoms' orbitals, made orthogonal by Löwdin's method, and our own script averages over energy, so counts and shares are approximate.", "A shell's centre is the mean energy of the middle 80% of its filled states, over all its element's atoms, and its marks are the means around their 10% and 90% points. Its count includes its share of the bonds, so a formally empty shell has one too.", "Energies are from the Fermi level, and states are counted down to −12 eV, or −17 for Hf 5d and V 3d. A shell may have gaps between its marks, so its centre is a mean and needn't be a level. Weight in a distant band can pull a mark far out, and the centre too.", "Densities of states are of both spins, and are converged to about 5%, except beside narrow peaks and in dips. Those at the Fermi level are averaged over about 0.1 eV, so beside a steep edge they take in its tail.", "The rest of the states lies in shells that aren't named, such as most elements' outer s, or in no orbital, as between the atoms. Most metals' empty p shells aren't projected on, so their neighbours' counts and shares take in part of that weight.", "These states are calculated without spin–orbit coupling, which would split Hf 5d.", "The remaining notes are on the crystal's structure and ground state.", "r²SCAN can give a metal moments that are too large, or that the real one lacks, and can choose the wrong order."], "caution": "The crystal's structure or ground state is in some doubt; see the notes after the results.", "structure": {"cell": {"a": 5.144, "b": 5.055, "c": 7.055}, "sites": [["Hf", "4e", 0, 0.25, 0.6273], ["V", "4c", 0.25, 0.25, 0.25], ["Fe", "4a", 0, 0, 0]], "relaxed_in": "r²SCAN", "starting_structure": "a calculated one from the Alexandria database"}, "values": {"filled_shells": {"Hf 5d": {"electrons_per_atom": 3.2, "centre_eV": -1.98, "lower_mark_eV": -4.1, "upper_mark_eV": -0.5}, "V 3d": {"electrons_per_atom": 3.9, "centre_eV": -1.81, "lower_mark_eV": -3.7, "upper_mark_eV": -0.6}, "Fe 3d": {"electrons_per_atom": 6.7, "centre_eV": -2.53, "lower_mark_eV": -3.9, "upper_mark_eV": -1.0}}, "states_at_the_fermi_level_per_eV_per_atom": 0.61, "mean_states_per_eV_per_atom_in_ranges_from_the_fermi_level": {"−1.5 to 0 eV": 1.18, "−0.3 to 0 eV": 0.66, "0 to 0.3 eV": 0.69, "0 to 1.5 eV": 1.21}, "shares_at_the_fermi_level_percent": {"V 3d": 35, "Hf 5d": 29, "Fe 3d": 24, "the rest": 12}, "states_at_the_fermi_level_per_eV_per_atom_of_its_element": {"Hf 5d": 0.52, "V 3d": 0.65, "Fe 3d": 0.44}}, "ground_state": {"method": "r²SCAN", "program": "our DFT code", "energy_above_hull_meV_per_atom": 0, "magnetic_order": "ferrimagnetic", "kind_of_order_is_decided_in_this_method": false}, "notes_on_the_results": {"notes": ["Within 1.5 eV of the Fermi level the density of states, per eV and atom and averaged over about 0.1 eV, is highest (2.08) at −1.25 eV. It stays above half of that from −2.18 to −0.83 eV, which reaches beyond those 1.5 eV. Within 1.5 eV of the Fermi level it is lowest (0.58) at −0.55 eV.", "The remaining notes are on the crystal's structure and ground state.", "The magnetic order is undecided, since the lowest states are too close to rank with confidence."]}, "run_times": {"this_property": ["Our DFT code, r²SCAN single point with density of states (6 atoms, 10×10×10 k-mesh, 18×18×18 k-mesh for the density of states, spin-polarised): 72 s on 16 vCPUs (AMD EPYC)."]}}